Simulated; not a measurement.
{"formula": "CeHgV2O8", "space_group": "I-4m2", "property": "band gap", "method": {"name": "HSE06, without phonons or spin–orbit coupling, but for the values that name the coupling", "program": "dft", "known_error": "In our three tests on gaps that end in an empty f level, HSE06 without spin–orbit coupling lay 0 to 1.1 eV above the measured optical gap."}, "notes": ["HSE06's band edges were sought on its k-mesh, at points where the ground state's bands lie at or near their edges, and where its own levels pointed to a narrower gap. So a place that symmetry doesn't fix is usually taken from those bands, and is only rough.", "The change that spin–orbit coupling makes to the gap is from HSE06 made self-consistent with it.", "Coordinates of k are in the reciprocal axes of the conventional cell."], "values": {"band_gap_eV": 3.17, "gap_type": "indirect, but nearly direct", "valence_top_at": "near k = (0.24, 0.24, 0.23)", "conduction_bottom_at": "Γ", "least_direct_gap_eV": 3.19, "least_direct_gap_at": "Γ", "band_gap_with_spin_orbit_eV": 3.01, "gap_type_with_spin_orbit": "indirect", "least_direct_gap_with_spin_orbit_eV": 3.04}, "structure": {"cell": {"a": 7.157, "c": 6.439}, "sites": [["Ce", "2a", 0, 0, 0], ["Hg", "2c", 0, 0.5, 0.25], ["V", "2b", 0, 0, 0.5], ["V", "2d", 0, 0.5, 0.75], ["O", "8i", 0.1804, 0, 0.675], ["O", "8i", 0.3078, 0, 0.0926]], "relaxed_in": "r²SCAN", "starting_structure": "a calculated one, made by putting other elements into a structure from the Materials Project or the Crystallography Open Database and relaxing it with the learned potential PET-OMat"}, "ground_state": {"method": "r²SCAN", "program": "dft", "energy_above_hull_meV_per_atom": 2, "band_gap_eV": 1.93, "band_gap_with_spin_orbit_eV": 1.72, "magnetic_order": "none"}, "run_times": {"this_property": ["HSE06 single point with band energies, 2 runs (12 atoms): 26 s (3×3×3 k-mesh, bands at 3 k-points) and 48 s (4×4×4 k-mesh, bands at 2 k-points) on 16 vCPUs (Intel Xeon).", "HSE06+SOC single point with band energies (12 atoms, 3×3×3 k-mesh, bands at 3 k-points): 2.1 min on 16 vCPUs (AMD EPYC).", "Together these used 53 vCPU-minutes."]}}